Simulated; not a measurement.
{"series": "N2* → 2 N* on CoSi₂(111)", "what_changes": "the layer that covers the face", "about": "These values are gathered from the members' own records, and the series may have further members that aren't given here. A pair of members is compared in the methods that have both. The methods disagree on it if two put it in opposite orders, each by more than any stated margin, and it's otherwise too close to tell if one is within that margin. Signs are counted likewise. A percentage is null where the mean size is within the margin. Agreement between methods doesn't show that they're right.", "quantities": [{"quantity": "the top above the free molecule, in eV", "methods_and_checks": ["Plane-wave PAW DFT. rev-vdW-DF2 made the structures and vibrations, from starts that learned potentials proposed, and r²SCAN+rVV10, optB88-vdW and RPBE are single points on those structures. optB88-vdW is close kin to rev-vdW-DF2, so their agreement shows little. RPBE has no dispersion, so it binds large fragments too weakly, to the slab and to each other. A star marks what is adsorbed. Energies are electronic, with no zero-point energy unless they say so. PET-MAD ran with D3 dispersion. A covered cell keeps its whole layer, and no barrier to getting through that is counted. Against 15 barriers of small molecules on Ru, Rh, Ir and NiAl, derived from measurements (three are those of functionals that match molecular beams, one of them RPBE), the mean absolute error was 0.41 eV (46% of the mean size) in rev-vdW-DF2, 0.50 (55%) in r²SCAN+rVV10, 0.35 (39%) in optB88-vdW and 0.16 (18%) in RPBE. On average rev-vdW-DF2 put the 7 from the gas 0.56 eV (77%) too low, the 5 splittings on the surface 0.29 eV (31%) too low and the 3 recombinations 0.28 eV (22%) too high. In rev-vdW-DF2, 29 differences between them of over 0.2 eV (0.87 on average) were 58% off, and 86% had the right sign. So rev-vdW-DF2 missed our pass mark (0.2 eV and 25%, with differences under 50% off and 85% right in sign). RPBE met it. Trends between faces are barely tested. No measured case had a halogen, a precursor or a large ligand, or was on Mo or a silicide. That check is of clean faces. Among spectators only two values were checked, water's binding among O on Ru and CO's barrier to burning among O on Rh (with 0.44 of a layer, against the measured 0.5), and the mean absolute error was 0.18 eV (20% of the mean size) in rev-vdW-DF2, 0.33 (37%) in r²SCAN+rVV10, 0.18 (21%) in optB88-vdW and 0.27 (30%) in RPBE. These are too few for a pass."], "members": [{"member": "none", "rev-vdW-DF2": 2.05, "r²SCAN+rVV10": 2.04, "optB88-vdW": 2.0, "RPBE": 3.0}, {"member": "Si*, 18 in the cell, or 16.1 a nm²", "note": "Its own record lists doubts.", "rev-vdW-DF2": 1.5, "r²SCAN+rVV10": 1.61, "optB88-vdW": 1.43, "RPBE": 2.57}], "agreement": {"margin": 0.05, "all methods but RPBE": {"on_each_member's_sign": {"agree": 2, "disagree": 0}, "on_each_pair's_order": {"agree": 1, "disagree": 0}}, "all methods": {"on_each_member's_sign": {"agree": 2, "disagree": 0}, "on_each_pair's_order": {"agree": 1, "disagree": 0}}, "r²SCAN+rVV10 against rev-vdW-DF2": {"on_each_member's_sign": {"agree": 2, "disagree": 0}, "on_each_pair's_order": {"agree": 1, "disagree": 0}, "mean_difference": 0.05, "mean_absolute_difference_as_percent_of_the_mean_size": 3.4, "mean_absolute_difference_in_changes_between_members_as_percent_of_their_mean_size": 21.8}, "optB88-vdW against rev-vdW-DF2": {"on_each_member's_sign": {"agree": 2, "disagree": 0}, "on_each_pair's_order": {"agree": 1, "disagree": 0}, "mean_difference": -0.06, "mean_absolute_difference_as_percent_of_the_mean_size": 3.4, "mean_absolute_difference_in_changes_between_members_as_percent_of_their_mean_size": 3.6}, "RPBE against rev-vdW-DF2": {"on_each_member's_sign": {"agree": 2, "disagree": 0}, "on_each_pair's_order": {"agree": 1, "disagree": 0}, "mean_difference": 1.01, "mean_absolute_difference_as_percent_of_the_mean_size": 56.9, "mean_absolute_difference_in_changes_between_members_as_percent_of_their_mean_size": 21.8}}}]}